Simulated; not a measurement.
{"formula": "BaCO3", "space_group": "Pnma", "property": "relaxed structure and ground state", "method": {"name": "MS2", "program": "VASP 6.6.1", "in_general": "The crystal is relaxed with density functional theory in VASP, a plane-wave PAW code, using MS2, a meta-GGA functional, with spin. DFT starts from a learned potential's guess (PET-MAD or PET-OMat) where that lies near the starting structure, and from the starting structure too where the guess goes far. A few collinear magnetic orders are tried wherever a moment survives, and the relaxation keeps the starting symmetry unless such an order lowers it. All this is at 0 K, for perfectly ordered crystals, without zero-point energy, spin–orbit coupling, a Hubbard U or long-range dispersion forces. VASP gives the energies, forces and stresses, and our own optimiser moves the atoms and the cell, with the stress corrected for the finite cutoff. In our tests, runs on one structure settled in states up to 0.17 eV per atom apart, and volumes were up to 8% too small."}, "structure": {"cell": {"a": 6.433, "b": 5.316, "c": 8.936}, "sites": [["Ba", "4c", 0.2463, 0.25, 0.0838], ["C", "4c", 0.081, 0.25, 0.7444], ["O", "4c", 0.0873, 0.25, 0.6001], ["O", "8d", 0.0819, 0.0398, 0.8166]], "relaxed_in": "MS2", "starting_structure": "a measured one from the Crystallography Open Database", "before_relaxation": {"space_group": "Pnma", "cell": {"a": 6.434, "b": 5.315, "c": 8.904}, "sites": [["Ba", "4c", 0.2456, 0.25, 0.0836], ["C", "4c", 0.0783, 0.25, 0.7444], ["O", "4c", 0.0894, 0.25, 0.5989], ["O", "8d", 0.082, 0.0399, 0.8168]]}}, "values": {"volume_Å3_per_atom": 15.28, "density_g_per_cm3": 4.29, "formation_energy_eV_per_atom": -2.324, "band_gap_eV": 4.9, "least_direct_gap_eV": 4.9, "magnetic_order": "none"}, "measured": ["Measured at an unlisted temperature: a = 6.434 Å, b = 5.315 Å and c = 8.904 Å (Antao and Hassan, The Canadian Mineralogist, 2009; COD 9013804). The relaxed volume is 0.4% larger. In the measured cell, the relaxed fractional coordinates put every atom within 0.02 Å of its measured place."], "notes_on_the_results": {"notes": ["Relaxed BaCO₃: space group Pnma, 20 atoms in the primitive cell, 15.28 Å³ per atom, 4.29 g/cm³", "Neighbours: Ba has 9 O at 2.74 to 2.87 Å. C has 3 O at 1.29 Å. O1 has 1 C at 1.29 Å and 3 Ba (1 at 2.74 and 2 at 2.87 Å). O2 has 1 C at 1.29 Å and 3 Ba (1 at 2.76, 1 at 2.81 and 1 at 2.84 Å).", "Formation energy: −2.324 eV per atom, from bcc Ba (space group Im-3m), graphite (space group P6_3/mmc) and O₂ molecules.", "Magnetism: no moments survive from a start with parallel spins.", "Band gap (MS2): 4.90 eV, direct, at Γ."]}, "run_times": {"this_calculation": ["VASP, MS2 single point, 2 runs (20 atoms): 6.6 min (18 k-points, spin-polarised, light settings) and 11 min (72 k-points) on 4 vCPUs.", "The learned potential PET-OMat, finite-difference Hessian to precondition DFT's relaxation (20 atoms): 12 s on 4 vCPUs (AMD EPYC).", "VASP, MS2 relaxation (20 atoms, 18 k-points, 3 steps): 7.2 min on 16 vCPUs (AMD EPYC).", "VASP, MS2 single point with band energies (20 atoms, 36 k-points, bands at 76 k-points): 8.7 min on 16 vCPUs (AMD EPYC).", "Together these used 5.4 vCPU-hours."]}}